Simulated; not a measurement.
{"formula": "Pb9O4Br10", "space_group": "P4/n", "property": "surface energy and band edges", "of": {"face": "(1 1 0)", "terminations": ["half a plane of Br, with PbBr at 0.54 Å beneath it as cut", "half a plane of Br, with Br at 0.16 Å and Pb at 1.07 Å beneath it as cut"]}, "method": {"name": "r²SCAN+rVV10 on a slab, with HSE06 for the band edges that are marked so", "program": "dft", "known_error": "In our tests on ten faces, ionisation energies were on average 0.4 eV off in HSE06 and 0.8 in r²SCAN, and up to 1.1 and 1.7 too low (MgO), and seven faces' affinities 0.3 and 0.4 eV off on average, and up to 0.9 and 1.2; the surface energy is untested."}, "notes": ["The cut leaves half of one plane on each side, and a face that ends in a whole plane can have very different values.", "The slab's two sides differ, so its energy and stress are their means, and any pair of numbers is in the order of the terminations.", "The slab is bare and stoichiometric. A learned potential (PET-OMat) chose its cut and starting positions, from which r²SCAN+rVV10 relaxed it, with its middle held. A reconstruction may have been missed.", "The remaining notes are on the crystal's structure and ground state.", "The gap in r²SCAN+rVV10 is typically 20 to 30% too narrow, by our tests.", "With spin–orbit coupling a gap in r²SCAN+rVV10 is usually too narrow, so it needn't be nearer the real one than the gap without."], "caution": "Some of these results are doubtful; see the notes after them.", "structure": {"origin_choice": 2, "cell": {"a": 12.263, "c": 8.308}, "sites": [["Pb", "2c", 0.25, 0.25, 0.2173], ["Pb", "8g", 0.0081, 0.6778, 0.1881], ["Pb", "8g", 0.1093, 0.6977, 0.6462], ["O", "8g", 0.1403, 0.7063, 0.3739], ["Br", "2a", 0.25, 0.75, 0], ["Br", "2c", 0.25, 0.25, 0.8821], ["Br", "8g", 0.0421, 0.1228, 0.1253], ["Br", "8g", 0.0657, 0.1283, 0.5806]], "relaxed_in": "r²SCAN+rVV10", "starting_structure": "a calculated one from the Materials Project", "slab": {"atoms": 138, "thickness_A": 26.0, "surface_cell": {"a": 8.31, "b": 17.34, "gamma": 90.0}}}, "values": {"mean_surface_energy_J_per_m2": 0.32, "ionisation_energy_eV": [6.72, 6.6], "electron_affinity_eV": [3.61, 3.5], "ionisation_energy_hse06_eV": [7.08, 6.95], "electron_affinity_hse06_eV": [3.45, 3.32], "mean_tensile_surface_stress_averaged_over_directions_N_per_m": 0.2, "outer_atoms_move_out_from_slab_middle_A": [{"Br": -0.2}, {"Br": -0.14}]}, "ground_state": {"method": "r²SCAN+rVV10", "program": "dft", "energy_above_hull_meV_per_atom": 0, "magnetic_order": "none"}, "notes_on_the_results": {"notes": ["Relaxing forms new Pb–Br bonds of 2.95 Å in place of severed ones.", "It moves Br atoms by up to 1.6 Å, so the values are of a face that has rearranged, and may no longer end as it was cut.", "The cut breaks 11.8 Pb–Br (2.89 to 3.48 Å) bonds per nm², besides 0.7 Pb–Br (3.56 Å) contacts, for the two new faces together.", "The values leave out spin–orbit coupling, which takes the crystal's gap from 3.10 to 2.54 eV, and can move both band edges.", "Another cut of this face gives 0.33 J/m².", "Another cut of this face, which the learned potential puts about as low or lower, wasn't calculated to the end or failed a check.", "The remaining notes are on the crystal's structure and ground state.", "The ground state's band edges weren't searched for again with spin–orbit coupling, so its gap with that may be too wide."]}, "run_times": {"this_property": ["The learned potential PET-OMat, first guess at the structure, which DFT may not use (46 atoms): 12 s on 4 vCPUs (AMD EPYC).", "The learned potential PET-OMat, screening and relaxations of candidate slabs, 4 runs: from 2.9 min (at most 128 atoms, 1 face) to 14 min (at most 200 atoms, 8 faces) on 16 vCPUs (AMD EPYC), summing to 28 min.", "r²SCAN+rVV10 relaxation in a fixed cell, 12 runs (cell with vacuum): from 74 s (92 atoms, 2 k-points, 10 steps) to 6.4 min (138 atoms, 2 k-points, 9 steps) on 16 vCPUs, summing to 32 min.", "r²SCAN+rVV10 single point, 26 runs: from 10 s (46 atoms, 2 k-points, cell with vacuum) to 9.1 min (138 atoms, 28 k-points, cell with vacuum) on 16 vCPUs, summing to 42 min.", "r²SCAN+rVV10 single point with band energies, 7 runs: from 13 s (46 atoms, 8 k-points, bands at 1 k-point) to 6.4 min (92 atoms, 6 k-points, bands at 17 k-points, cell with vacuum) on 16 vCPUs, summing to 26 min.", "HSE06 single point with band energies (46 atoms, 4 k-points, bands at 2 k-points): 49 s on 32 vCPUs (Intel Xeon).", "HSE06 single point, 6 runs (cell with vacuum): from 48 s (46 atoms, 2 k-points) to 7.3 min (92 atoms, 2 k-points) on 16 vCPUs, summing to 16 min.", "Together these used 39 vCPU-hours.", "These runs were for 7 cuts of its faces together."]}}